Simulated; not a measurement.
{"formula": "Mg2TeSe", "space_group": "Cm", "property": "point defect", "of": {"defect": "Cr on Mg's site", "site": ["Mg", "2a", 0.2345, 0, 0.7426]}, "method": {"name": "HSE06 supercell at one k-point, with the atoms held where r²SCAN+rVV10 left them after a search in PBEsol, and corrected for its size", "program": "VASP 6.6.1, with our DFT code for the band gap and the permittivities, and pydefect 0.10.1 for the correction", "known_error": "Twelve levels of V to Ni in five semiconductors, none an oxide or halide, lay 0.2 eV too near the valence band on average and up to 0.75."}, "notes": ["Charges from +4 to −2 were calculated, in a supercell of 48 atoms whose images lie 11.5 Å apart. There, at one mean-value k-point, away from Γ, VASP relaxed 38 defect structures with PBEsol, and then, with r²SCAN+rVV10, the best at each charge that the defect held. A relaxation stops, often at its first step in the second functional, once it is predicted to gain under 4 meV more in the first or 8 meV in the second, and that gain is counted. One that runs out of steps may have up to 50 meV left. The size correction (after Kumagai and Oba) uses a static permittivity of 7.0 to 7.1 by axis. Of three sites it is on the one that is lowest at a charge of +4, by 0.17 and 0.52 eV in PBEsol. Its other charges were started only there, and on another site its levels may differ. Of the four sites that Mg has, only three were calculated.", "Where Cr has a partly filled d or f shell, its levels are less sure, since its structures and spins come from semilocal functionals, and a hybrid too can misplace such a shell.", "Only the nearest neighbours are listed, so longer bonds may be left out.", "The remaining notes are on the crystal's structure and ground state.", "The gap in r²SCAN+rVV10 is typically 20 to 30% too narrow, by our tests.", "With spin–orbit coupling a gap in r²SCAN+rVV10 is usually too narrow, so it needn't be nearer the real one than the gap without."], "caution": "Some of these results are doubtful; see the notes after them.", "structure": {"cell": {"a": 14.476, "b": 4.377, "c": 7.567, "beta": 100.3}, "sites": [["Mg", "2a", 0, 0, 0], ["Mg", "2a", 0.2345, 0, 0.7426], ["Mg", "2a", 0.4795, 0, 0.4596], ["Mg", "2a", 0.7451, 0, 0.2121], ["Te", "2a", 0.4294, 0, 0.7971], ["Te", "2a", 0.6741, 0, 0.5307], ["Se", "2a", 0.1814, 0, 0.0488], ["Se", "2a", 0.9257, 0, 0.2862]], "relaxed_in": "r²SCAN+rVV10", "starting_structure": "a calculated one from the Alexandria database"}, "values": {"host_band_gap_eV": 3.01, "stable_charges": [1, 0, -1], "transition_levels": [{"charges": "+1/0", "above_valence_band_eV": 0.44, "below_conduction_band_eV": 2.57}, {"charges": "0/-1", "above_valence_band_eV": 2.13, "below_conduction_band_eV": 0.88}]}, "ground_state": {"method": "r²SCAN+rVV10", "program": "our DFT code", "energy_above_hull_meV_per_atom": 26, "magnetic_order": "none"}, "notes_on_the_results": {"notes": ["VASP then ran HSE06 on five of the defect's structures and on the perfect cell, with the atoms held. Those are the states that were stable in r²SCAN or might become so, with any other spin that lay lowest in PBEsol but that neither of the two could hold, and the hybrid hasn't tested any other charge. The valence-band top is the perfect cell's highest level, moved by r²SCAN's step from its k-point to the true top, and the gap of 3.0 eV is HSE06's by our DFT code. These values leave out spin–orbit coupling, which narrows the ground state's gap by 0.10 eV.", "As the Fermi level rises through the gap, the defect's charge goes from +1 to 0, then −1. (+1/0) lies 0.44 eV above the valence-band top and 2.57 eV below the conduction-band bottom. (0/−1) lies 2.13 eV above the valence-band top and 0.88 eV below the conduction-band bottom.", "Counting from the valence-band top, the study from r²SCAN+rVV10's energies, in the same gap, has (+1/0) at 0.79 eV; (0/−1) at 2.09 eV.", "At a charge of +1, with three unpaired electrons and 88% of the atoms' spin on one Cr, it has 1 Se at 2.47 Å and 3 Te at 2.67 Å, where Mg had 1 Se at 2.57 Å and 3 Te at 2.77 Å. At a charge of 0, with four unpaired electrons and 96% of the atoms' spin on one Cr, it has 1 Se at 2.53 Å and 3 Te at 2.72 to 2.77 Å, where Mg had 1 Se at 2.57 Å and 3 Te at 2.77 Å. At a charge of −1, with five unpaired electrons and 97% of the atoms' spin on one Cr, it has 1 Se at 2.57 Å and 3 Te at 2.79 Å, where Mg had 1 Se at 2.57 Å and 3 Te at 2.77 Å.", "In HSE06 some of the charge is in a band at a charge of +4, so that state is left out.", "HSE06 often makes so wide a gap too narrow, by a few tenths of an eV or, in the widest, by over 2 eV, so levels may lie further from one edge or both than is given, and one just inside the true gap may be missed.", "Another form of this crystal is 3 meV per atom lower, so this one may be unstable to a distortion that this supercell can't hold."]}, "run_times": {"this_property": ["Our DFT code, r²SCAN single point, 2 runs (8 atoms): 9 s (48 k-points) and 21 s (160 k-points) on 4 vCPUs (AMD EPYC).", "Our DFT code, r²SCAN single point with band energies, 3 runs (8 atoms, 48 k-points): from 12 s (bands at 16 k-points) to 26 s (bands at 97 k-points) on 4 vCPUs (AMD EPYC), summing to 50 s.", "Our DFT code, HSE06 single point with band energies (8 atoms, 48 k-points, bands at 1 k-point): 46 s on 16 vCPUs (AMD EPYC).", "Our DFT code, r²SCAN single point with band energies (8 atoms, 80 k-points, bands at 4 k-points): 24 s on 4 vCPUs (Intel Xeon).", "Our DFT code, r²SCAN DFPT Γ-point phonons, permittivity and Born charges with their ground state (8 atoms, 72 k-points, further k-points of its own for the field's response): 55 s on 16 vCPUs (Intel Xeon).", "pydefect, finite-size charge corrections, 43 runs: 1 to 3 s each on 4 vCPUs, summing to 93 s.", "Its runs, timed or not, include those on the perfect crystal, and the semilocal search for the defect's structures."]}}